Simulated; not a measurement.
{"formula": "YRhIrGe2", "space_group": "P4/nmm", "property": "plasma frequency and Fermi velocity", "method": {"name": "r²SCAN", "program": "The DFT code and BoltzTraP2 26.3.1", "known_error": "In our tests on 28 metals, its plasma frequencies missed the measured ones by 13% in the median and were mostly too high, most of all in the magnets Fe and FeSn, at 1.7 and 2.6 times the measured."}, "notes": ["BoltzTraP2 interpolated the bands from 288 irreducible k-points. The sums over the Fermi surface are at 300 K, without spin–orbit coupling. The plasma frequency is Drude's, unscreened. All electrons are taken to have one mean free path λ, which isn't calculated. Correlations that make electrons heavier are left out."], "structure": {"origin_choice": 2, "cell": {"a": 4.186, "c": 10.022}, "sites": [["Y", "2c", 0.25, 0.25, 0.2529], ["Rh", "2c", 0.25, 0.25, 0.6273], ["Ir", "2a", 0.75, 0.25, 0], ["Ge", "2b", 0.75, 0.25, 0.5], ["Ge", "2c", 0.25, 0.25, 0.8664]], "relaxed_in": "r²SCAN", "starting_structure": "a calculated one from the Open Quantum Materials Database"}, "values": {"plasma_frequency_eV": 4.18, "rms_fermi_velocity_1e5_m_per_s": 4.83, "resistivity_times_mean_free_path_1e-16_ohm_m2": 14.5, "lowest_plasma_frequency_eV": 2.87, "highest_plasma_frequency_eV": 4.7, "resistivity_times_mean_free_path_along_best_axis_1e-16_ohm_m2": 12.0, "resistivity_times_mean_free_path_along_worst_axis_1e-16_ohm_m2": 25.5}, "ground_state": {"method": "r²SCAN", "program": "dft", "energy_above_hull_meV_per_atom": 37, "magnetic_order": "none"}, "notes_on_the_results": {"notes": ["The plasma frequency is 4.70 eV in the ab plane and 2.87 along c, with a root mean square of 4.18. On their own k-mesh, these sums have 0.50 states per eV and atom at the Fermi level.", "The resistivity times λ is 12.0 × 10⁻¹⁶ Ω m² in the ab plane and 25.5 along c, with a harmonic mean of 14.5."]}, "run_times": {"this_property": ["r²SCAN single point with band energies (10 atoms, 256 k-points, bands at 50 k-points): 22 s on 4 vCPUs (Intel Xeon).", "r²SCAN single point with band energies, 4 runs (10 atoms, 256 k-points): from 15 s (bands at 288 k-points) to 39 s (bands at 320 k-points) on 16 vCPUs (Intel Xeon), summing to 96 s.", "BoltzTraP2, band interpolation and Boltzmann transport, 3 runs (10 atoms, 7 bands): from 4 s (50 irreducible k-points) to 6 s (288 irreducible k-points) on 4 vCPUs (AMD EPYC), summing to 15 s.", "Together these used 28 vCPU-minutes."]}}